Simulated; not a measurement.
{"formula": "La3IrAu2", "space_group": "C2/m", "property": "optical response and colour of a metal", "method": {"name": "r²SCAN", "program": "dft", "known_error": "In our tests on 21 metals, its reflectance near 633 nm missed the measured one by 4 percentage points in the median, but by 19 to 28 in copper, TiN and AuAl₂, and in an earlier test by 38 in VN."}, "notes": ["The spectrum is that of independent particles, without local fields or spin–orbit coupling. The free electrons' damping isn't calculated, but taken as 0.1 eV. The transitions between bands are smeared by 0.1 eV, and their lifetimes, which would smooth peaks and dips, are left out.", "A reflectance is a flat surface's at normal incidence, and the colour is that of its mirror reflection in daylight. They and ε are means over polarisations. The film is free-standing and has that mean ε, and the sunlight is AM1.5G. The sphere is far smaller than the wavelength, and a value for a range is a mean over photon energy. The dip is the lowest clear local minimum from 390 to 750 nm, and its place is only rough.", "r²SCAN puts the filled d bands of Au too high, so any transitions from them begin too low, in a true metal by some tenths of an eV. r²SCAN misplaces the f levels of La, so the transitions from or to them are unreliable.", "The lowest plasmon is taken as the first energy at which ε₁ rises through zero with an ε₂ under 2, or under 5 if that zero is sharp. The strongest peak of energy loss can lie far higher."], "values": {"unscreened_plasma_energy_of_free_electrons_eV": 3.38, "least_unscreened_plasma_energy_over_polarisations_eV": 3.31, "polarisation_of_plasmon_and_onset": "none, as they are those of the mean ε", "lowest_plasmon_eV": 2.46, "interband_onset_eV": null, "width_of_clear_window_above_plasmon_eV": 0.0, "reflectance_percent": {"450 nm": 30, "550 nm": 74, "633 nm": 76, "650 nm": 75}, "permittivity_at_633_nm": {"ε1": -17, "ε2": 13}, "dip_in_reflectance": {"wavelength_nm": 490, "reflectance_percent": 22}, "interband_ε2": {"0.5 eV": 42, "0.75 eV": 33, "1 eV": 33, "1.25 eV": 35, "1.5 eV": 36, "2 eV": 11, "3 eV": 10, "5 eV": 7.7}, "plasmonic_quality_−ε1/ε2_at_633_nm": 1.3, "colour_CIELAB": {"L*": 84, "a*": 5, "b*": 40, "C*": 40}, "sunlight_absorbed_by_an_opaque_piece_percent": 39, "daylight_through_a_10_nm_film_percent": 54, "width_of_hyperbolic_range_eV": 0.0, "absorption_of_a_small_sphere_in_water_um2_per_um3": {"400 to 700 nm": 24, "700 to 1350 nm": 4.0}, "mean_interband_ε2_from_800_to_2500_nm": 35}, "structure": {"cell": {"a": 7.486, "b": 12.859, "c": 7.542, "beta": 108.9}, "sites": [["La", "4i", 0.2831, 0, 0.7806], ["La", "8j", 0.2439, 0.3221, 0.7666], ["Ir", "4g", 0, 0.3309, 0], ["Au", "2a", 0, 0, 0], ["Au", "2d", 0, 0.5, 0.5], ["Au", "4h", 0, 0.1524, 0.5]], "relaxed_in": "r²SCAN", "starting_structure": "a calculated one from the Alexandria database"}, "ground_state": {"method": "r²SCAN", "program": "dft", "energy_above_hull_meV_per_atom": 33, "magnetic_order": "none"}, "notes_on_the_results": {"notes": ["The free electrons' plasma energy is 3.38 eV (3.5 at 36° from c, 3.3 along b and 3.3 at 17° from a). The mean ε₁ first rises through zero at 0.84 eV, but with an ε₂ of 35 that is too damped to count as a plasmon. The lowest zero that is sharp, or has little loss, is the plasmon at 2.46 eV.", "Up to 8 eV, the mean ε₂ of the transitions between bands has local peaks of 15 at 3.3 eV and 8.0 at 4.9 eV. It is already over 1 at 0.3 eV, the lowest energy that is looked at, so no onset is given. It is over 1 at the plasmon, so no clear window, in which it would stay under 1, opens there.", "At 633 nm, depending on the polarisation, the reflectance runs from 75 to 78%, a contrast of 3 points.", "Between 0.5 and 5 eV, a small sphere of it in water absorbs with its most prominent peak at 2.34 eV, where its cross-section for each volume is 80 μm² per μm³ and ε is −2.6 + 2.8i for the polarisation that absorbs most. The sphere's plasmon needs ε₁ near −3.5 and a small ε₂.", "From 4.58 eV to 4.88 eV, ε₁ is negative for one polarisation and positive for another, and that is the widest of several such stretches. But to count as hyperbolic it has to be larger in size than ε₂ in both, and no such range is 0.05 eV wide. Within that stretch it comes nearest at 4.81 eV, where ε is −0.84 + 7.9i nearly perpendicular to the ab plane and 0.76 + 7.8i along b."]}, "run_times": {"this_property": ["r²SCAN single point with independent-particle optics (12 atoms, 192 k-points, 96-point k-mesh for the optics, 266 bands, k·p interpolation between the k-points): 88 s on 16 vCPUs (AMD EPYC)."]}}